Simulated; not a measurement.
{"formula": "Li4Mn3Fe3Sb2O16", "space_group": "P1", "property": "effective masses", "method": {"name": "r²SCAN+U without spin–orbit coupling or phonons, as the bare bands' conductivity masses, averaged over each edge's carriers at 300 K", "program": "The DFT code and BoltzTraP2 26.3.1"}, "notes": ["A carrier's mass is the harmonic mean over directions.", "The distance to the next band is the least at one k-point, among the states within 0.1 eV of the edge.", "A density-of-states mass is that of one band with both spins which would hold as many carriers.", "The moments are held in their order, which a real crystal may have lost at 300 K. Another order, even of nearly the same energy, can halve or double a heavy mass.", "These masses can depend strongly on the U, and with the same U two codes differed by a quarter in one of our tests. Real carriers in such a crystal may hop as small polarons, which are left out.", "Coordinates of k are in the reciprocal axes of the conventional cell.", "The remaining notes are on the crystal's structure and ground state.", "In our tests on oxides, the gap in r²SCAN with a U missed measured ones by 0.5 eV on average, and was about as often too wide as too narrow.", "r²SCAN+U can choose the wrong magnetic order, or give one to a crystal that really has none."], "caution": "Some of these results are doubtful; see the notes after them.", "structure": {"cell": {"a": 5.876, "b": 5.925, "c": 9.668, "alpha": 89.94, "beta": 89.5, "gamma": 60.77}, "sites": [["Li", "1a", 0, 0, 0], ["Li", "1a", 0.0001, 0.9845, 0.5003], ["Li", "1a", 0.3331, 0.318, 0.4176], ["Li", "1a", 0.6681, 0.6652, 0.918], ["Mn", "1a", 0.164, 0.168, 0.7251], ["Mn", "1a", 0.1767, 0.6539, 0.7252], ["Mn", "1a", 0.341, 0.8183, 0.224], ["Fe", "1a", 0.6606, 0.1569, 0.7275], ["Fe", "1a", 0.8275, 0.8253, 0.2266], ["Fe", "1a", 0.8318, 0.3309, 0.2266], ["Sb", "1a", 0.3336, 0.3353, 0.9989], ["Sb", "1a", 0.6678, 0.6497, 0.4986], ["O", "1a", 0.0128, 0.9844, 0.8119], ["O", "1a", 0.0146, 0.9861, 0.3137], ["O", "1a", 0.0381, 0.5051, 0.8629], ["O", "1a", 0.1549, 0.1803, 0.102], ["O", "1a", 0.1703, 0.6668, 0.1073], ["O", "1a", 0.3216, 0.3339, 0.6267], ["O", "1a", 0.3334, 0.8071, 0.6023], ["O", "1a", 0.4647, 0.0367, 0.8564], ["O", "1a", 0.5133, 0.9461, 0.3575], ["O", "1a", 0.5151, 0.4527, 0.8653], ["O", "1a", 0.537, 0.482, 0.3658], ["O", "1a", 0.6567, 0.6633, 0.1226], ["O", "1a", 0.6629, 0.1575, 0.1092], ["O", "1a", 0.8117, 0.8359, 0.6034], ["O", "1a", 0.8427, 0.3192, 0.6094], ["O", "1a", 0.9661, 0.514, 0.3591]], "relaxed_in": "r²SCAN+U (U = 1.7 eV on Mn and 2.5 eV on Fe)", "starting_structure": "a calculated one from the Materials Project"}, "values": {"electron_mass_mₑ": 5.1, "electron_masses_by_direction_mₑ": {"at 11° from the normal to the bc plane": 2.6, "at 10° from b": 5.8, "at 3° from the normal to the ab plane": 39}, "electron_density_of_states_mass_mₑ": 3.6, "effective_density_of_conduction_states_at_300_K_per_cm3": 1.7e+20, "conduction_bottom_at": "zone-boundary point k = (0.5, 0.5, 0.5)", "distance_to_the_next_conduction_band_of_its_spin_eV": 0.04, "distance_to_the_conduction_bottom_of_the_other_spin_eV": 1.3, "hole_mass_mₑ": 3.7, "hole_masses_by_direction_mₑ": {"at 26° from the normal to the bc plane": 2.2, "at 19° from b": 3.8, "at 5° from [1−1−1]": 9.8}, "hole_density_of_states_mass_mₑ": 2.6, "effective_density_of_valence_states_at_300_K_per_cm3": 1e+20, "valence_top_at": "Γ", "distance_to_the_next_valence_band_of_its_spin_eV": 0.17, "distance_to_the_valence_top_of_the_other_spin_eV": 0.73}, "ground_state": {"method": "r²SCAN+U", "program": "dft", "energy_above_hull_meV_per_atom": 7, "magnetic_order": "ferrimagnetic"}, "notes_on_the_results": {"notes": ["HSE06 puts the conduction bottom at Γ, so the electrons' masses may differ from these.", "The gap of these bands, 1.19 eV, is well under HSE06's, 2.42, but HSE06 can overstate the gaps of such compounds, so either may be the nearer.", "The remaining notes are on the crystal's structure and ground state.", "The crystal's relaxation began in space group Cm with 28 atoms in the primitive cell, and didn't keep that symmetry."], "on_the_method": {"known_error": "We have no test on magnets or on bands as narrow as its electrons' and holes', whose masses depend strongly on the functional and the U, and whose real carriers often hop as small polarons."}}, "run_times": {"this_property": ["r²SCAN+U single point with band energies, 4 runs (28 atoms, 168 k-points, spin-polarised): from 2.1 min (bands at 99 k-points) to 7.3 min (bands at 320 k-points) on 16 vCPUs (Intel Xeon), summing to 18 min.", "BoltzTraP2, band interpolation and Boltzmann transport (28 atoms, 7 bands, 357 irreducible k-points): 4 s on 4 vCPUs (AMD EPYC).", "Together these used 4.8 vCPU-hours."]}}